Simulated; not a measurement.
{"formula": "Y4Ni3Ge12", "space_group": "Pmm2", "property": "relaxed structure and formation energy", "method": {"name": "r²SCAN", "program": "dft", "known_error": "On alloys and other crystals with few anions or none in our tests, it missed measured formation enthalpies by 0.05 eV per atom and volumes by 1.5% on average. Its competing phases and elements may have used any of our builds. Put on one zero, their energies agreed within 0.13 meV per atom in nine of ten, but about one magnetic run in fifty ended in another state."}, "notes": ["A learned potential took the relaxation's first steps, and DFT finished it. No distortion of lower symmetry was looked for, except any that an order of spins or orbitals brings, so the crystal may be unstable against one.", "The hull is built from a list of measured and predicted phases of these elements, in the same method. Most of those were relaxed by a learned potential and then loosely by DFT, which in a few left the potential's cell as it was.", "In our tests the cohesive energies of 22 transition metals missed by 0.4 eV per atom on average, and a compound carries its elements' errors in proportion.", "The states at the Fermi level are averaged over about 0.1 eV.", "A label such as Y1 counts that element's sites, in the structure's order.", "The formation energy is relative to hcp Y (ferromagnetic in r²SCAN, unlike the real metal; the moments lower that metal by about 40 meV per Y atom), ferromagnetic fcc Ni and diamond Ge.", "Our list of phases has no other structure of this formula, so none was compared."], "values": {"formation_energy_eV_per_atom": -0.575, "energy_above_hull_meV_per_atom": 13, "cohesive_energy_eV_per_atom": 4.63, "band_gap_eV": 0.0, "states_at_fermi_level_per_eV_per_atom": 0.26, "unenhanced_sommerfeld_coefficient_mJ_per_K2_per_mol_of_atoms": 0.61, "density_g_per_cm3": 6.64, "volume_Å3_per_atom": 18.47, "magnetic_order": "none", "dimensions_of_bonding": 3, "is_polar": true, "nearest_neighbours_Å": {"Ni–Ge": 2.27, "Ge–Ge": 2.46, "Y–Ge": 3.01}, "neighbours": {"Y1, Y3 and Y4": "10 Ge at 3.03 to 3.27 Å and 4 Ni at 3.11 to 3.14 Å", "Y2": "10 Ge (6 at 3.01, 2 at 3.02 and 2 at 3.21 Å)", "Ni1, Ni2 and Ni3": "5 Ge at 2.27 to 2.35 Å and 4 Y at 3.11 to 3.14 Å", "Ge1, Ge2, Ge3, Ge7, Ge10 and Ge11": "2 Ni at 2.31 to 2.35 Å, 1 Ge at 2.46 to 2.48 Å and 2 Y at 3.13 to 3.17 Å [4 more Ge at 2.86 Å]", "Ge4 and Ge8": "5 Ge (1 at 2.47 to 2.48 and 4 at 2.86 Å) and 2 Y at 3.01 to 3.02 Å", "Ge5, Ge6 and Ge12": "1 Ni at 2.27 to 2.30 Å, 2 Ge at 2.49 to 2.54 Å and 6 Y at 3.03 to 3.23 Å", "Ge9": "2 Ge at 2.54 Å (105° apart) and 6 Y (4 at 3.01 and 2 at 3.27 Å)"}, "lowest_mixture_of_other_formulas": [{"formula": "YNiGe3", "space_group": "Cmmm", "share_of_atoms": 0.789, "formation_energy_eV_per_atom": -0.607, "structure_is_from": "the Materials Project"}, {"formula": "Y3Ge5", "space_group": "Fdd2", "share_of_atoms": 0.14, "formation_energy_eV_per_atom": -0.774, "structure_is_from": "the Materials Project"}, {"formula": "Ge", "share_of_atoms": 0.07}], "energy_above_that_mixture_meV_per_atom": 13}, "structure": {"cell": {"a": 4.025, "b": 4.066, "c": 21.442}, "sites": [["Y", "1a", 0, 0, 0], ["Y", "1a", 0, 0, 0.3317], ["Y", "1c", 0.5, 0, 0.4947], ["Y", "1c", 0.5, 0, 0.8355], ["Ni", "1b", 0, 0.5, 0.5547], ["Ni", "1b", 0, 0.5, 0.7764], ["Ni", "1d", 0.5, 0.5, 0.0572], ["Ge", "1a", 0, 0, 0.608], ["Ge", "1a", 0, 0, 0.7228], ["Ge", "1b", 0, 0.5, 0.1124], ["Ge", "1b", 0, 0.5, 0.228], ["Ge", "1b", 0, 0.5, 0.4475], ["Ge", "1b", 0, 0.5, 0.883], ["Ge", "1c", 0.5, 0, 0.112], ["Ge", "1c", 0.5, 0, 0.227], ["Ge", "1d", 0.5, 0.5, 0.375], ["Ge", "1d", 0.5, 0.5, 0.6079], ["Ge", "1d", 0.5, 0.5, 0.7228], ["Ge", "1d", 0.5, 0.5, 0.9511]], "relaxed_in": "r²SCAN", "before_relaxation": {"source": "a guess, made by putting other elements into another crystal's structure, and relaxing or resizing it with learned potentials", "space_group": "Pmm2", "cell": {"a": 4.042, "b": 4.066, "c": 21.411}, "sites": [["Y", "1a", 0, 0, 0], ["Y", "1a", 0, 0, 0.3326], ["Y", "1c", 0.5, 0, 0.4961], ["Y", "1c", 0.5, 0, 0.8354], ["Ni", "1b", 0, 0.5, 0.5559], ["Ni", "1b", 0, 0.5, 0.7769], ["Ni", "1d", 0.5, 0.5, 0.0574], ["Ge", "1a", 0, 0, 0.6089], ["Ge", "1a", 0, 0, 0.7239], ["Ge", "1b", 0, 0.5, 0.1125], ["Ge", "1b", 0, 0.5, 0.2283], ["Ge", "1b", 0, 0.5, 0.4485], ["Ge", "1b", 0, 0.5, 0.8832], ["Ge", "1c", 0.5, 0, 0.1123], ["Ge", "1c", 0.5, 0, 0.2277], ["Ge", "1d", 0.5, 0.5, 0.3763], ["Ge", "1d", 0.5, 0.5, 0.6088], ["Ge", "1d", 0.5, 0.5, 0.7239], ["Ge", "1d", 0.5, 0.5, 0.9512]]}}, "notes_on_the_results": {"notes": ["The relaxed crystal is itself among the listed phases, one built by analogy with a form of Ho₄Ni₃Ge₁₂.", "No lower state came from starting with parallel or opposed spins."]}, "run_times": {"relaxation_and_ground_state": ["The learned potential PET-OMat, first guess at the structure, which DFT may not use (19 atoms): 9 s on 4 vCPUs (Intel Xeon).", "r²SCAN single point, 4 runs (19 atoms): from 58 s (100 k-points, light settings) to 87 s (112 k-points, light settings) on 4 vCPUs (Intel Xeon), summing to 4.9 min.", "r²SCAN single point, 11 runs: from 24 s (19 atoms, 98 k-points, spin-polarised, light settings) to 1.9 min (38 atoms, 50 k-points, spin-polarised, light settings) on 16 vCPUs, summing to 12 min.", "r²SCAN relaxation (19 atoms, 128 k-points, 6 steps): 26 s on 16 vCPUs (AMD EPYC).", "r²SCAN single point with band energies (19 atoms, 128 k-points, bands at 134 k-points): 62 s on 16 vCPUs (Intel Xeon).", "Together these used 3.9 vCPU-hours."]}}